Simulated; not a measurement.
{"formula": "InSCl", "space_group": "P2_1/c", "property": "effective masses", "method": {"name": "r²SCAN+rVV10 without spin–orbit coupling or phonons, as the bare bands' conductivity masses, averaged over each edge's carriers at 300 K", "program": "The DFT code and BoltzTraP2 26.3.1", "known_error": "In our tests against HSE06 with spin–orbit coupling, r²SCAN's mean masses were 8% off for the electrons of 12 semiconductors and 13% off for the holes of nine, which were mostly too light."}, "notes": ["The layers lie in the bc plane.", "A carrier's mass is the harmonic mean over directions.", "The distance to the next band is the least at one k-point, among the states within 0.1 eV of the edge.", "The remaining notes are on the crystal's structure and ground state.", "The gap in r²SCAN+rVV10 is typically 20 to 30% too narrow, by our tests."], "caution": "The crystal's structure or ground state is in some doubt; see the notes after the results.", "values": {"electron_mass_mₑ": 0.37, "electron_masses_by_direction_mₑ": {"at 4° from a": 0.41, "across that direction": 0.35}, "electron_mass_within_layers_mₑ": 0.35, "electron_density_of_states_mass_mₑ": 0.36, "effective_density_of_conduction_states_at_300_K_per_cm3": 5.5e+18, "conduction_bottom_at": "Γ", "distance_to_the_next_conduction_band_eV": 0.0, "hole_mass_mₑ": 2.7, "hole_masses_by_direction_mₑ": {"at 4° from a": 1.1, "along b": 8.8, "at 4° from the normal to the ab plane": 9.1}, "hole_mass_within_layers_mₑ": 6.6, "hole_density_of_states_mass_mₑ": 4.3, "effective_density_of_valence_states_at_300_K_per_cm3": 2.3e+20, "valence_top_at": "Γ", "distance_to_the_next_valence_band_eV": 0.0}, "structure": {"cell": {"a": 6.441, "b": 7.345, "c": 6.714, "beta": 112.4}, "sites": [["In", "4e", 0.0274, 0.1265, 0.2319], ["S", "4e", 0.2346, 0.122, 0.9741], ["Cl", "4e", 0.256, 0.6225, 0.0156]], "relaxed_in": "r²SCAN+rVV10", "starting_structure": "a calculated one from the Alexandria database"}, "ground_state": {"method": "r²SCAN+rVV10", "program": "dft", "energy_above_hull_meV_per_atom": 0, "magnetic_order": "none"}, "notes_on_the_results": {"notes": ["The remaining notes are on the crystal's structure and ground state.", "Learned potentials relaxed some other structures of this formula and put them higher, and DFT didn't calculate them, so one may still be lower."]}, "run_times": {"this_property": ["r²SCAN+rVV10 single point with band energies, 6 runs (12 atoms, 45 k-points): from 12 s (bands at 62 k-points) to 46 s (bands at 320 k-points) on 16 vCPUs (Intel Xeon), summing to 2.6 min.", "BoltzTraP2, band interpolation and Boltzmann transport (12 atoms, 6 bands, 632 irreducible k-points): 24 s on 4 vCPUs (AMD EPYC).", "Together these used 44 vCPU-minutes."]}}